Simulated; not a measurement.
{"formula": "Lu2Ta2O7", "space_group": "Fd-3m", "property": "Seebeck coefficient against doping and temperature", "of": {"carriers": "electrons"}, "method": {"name": "Boltzmann equation at a constant relaxation time, on r²SCAN's bands with spin–orbit coupling", "program": "The DFT code and BoltzTraP2 26.3.1", "known_error": "In our tests on six undoped semimetals at 300 K, it had the wrong sign in four, and missed the measured coefficients by 9 to 177 μV/K. In later tests with the DFT code on ScAs and WSi₂, whose bands overlap by over 1 eV, it had the right signs, and missed their small coefficients by up to 7 μV/K. Our only test on a doped crystal whose bands overlap by over 0.1 eV in r²SCAN was Cu₃SbSe₄, which is really a semiconductor, and there it missed measured coefficients by up to 340 μV/K."}, "notes": ["BoltzTraP2 interpolated the bands from 169 k-points that symmetry leaves distinct, and misses further points near the edges by about 2 meV.", "Each mass is that of one parabolic band with as many electrons and the same conductivity or Seebeck coefficient. Those are of the electrons alone, and count the undoped crystal's own among them.", "While one sign of carrier conducts, the coefficient depends on how the relaxation time changes with energy, and not on its length. The second set of values has scattering in proportion to the density of states, which in doped crystals missed measurements by more, nearly always falling short, and sometimes had the wrong sign. Among undoped semimetals it had the measured sign in CoSi, NbP, NbAs, TaAs and ScAs, but on r²SCAN's bands not in Fe₂VAl.", "Doping only moves the Fermi level in the static crystal's bands, which is crude at 10²¹ per cm³. Phonon drag and polarons are left out, and whether the crystal can be so doped or so heated isn't calculated."], "caution": "Some of these results are doubtful; see the notes after them.", "values": {"net_doping_per_cm3": [1e+18, 1e+19, 1e+20, 1e+21], "seebeck_coefficient_microvolt_per_K": {"300 K": [23, 23, 20, -40], "600 K": [10, 9, 5, -32], "900 K": [15, 15, 12, -15]}, "seebeck_coefficient_with_scattering_by_density_of_states_microvolt_per_K": {"300 K": [46, 46, 47, 15], "600 K": [67, 67, 68, 64], "900 K": [72, 72, 74, 86]}, "conductivity_over_relaxation_time_1e18_per_ohm_m_s": {"300 K": [20, 20, 19, 24], "600 K": [22, 22, 22, 24], "900 K": [25, 25, 25, 25]}, "undoped_seebeck_coefficient_microvolt_per_K": {"300 K": 23, "600 K": 10, "900 K": 15}, "undoped_seebeck_coefficient_with_scattering_by_density_of_states_microvolt_per_K": {"300 K": 46, "600 K": 67, "900 K": 72}, "undoped_conductivity_over_relaxation_time_1e18_per_ohm_m_s": {"300 K": 20, "600 K": 22, "900 K": 25}, "undoped_carriers_of_each_sign_per_cm3": {"300 K": 2e+20, "600 K": 3.4e+20, "900 K": 5.2e+20}, "fermi_level_above_the_conduction_band_bottom_eV": {"300 K": [0.14, 0.15, 0.16, 0.24], "600 K": [0.13, 0.13, 0.14, 0.22], "900 K": [0.1, 0.1, 0.11, 0.19]}, "conductivity_mass_in_electron_masses": {"300 K": [0.79, 0.79, 0.82, 1.2], "600 K": [1.2, 1.2, 1.2, 1.6], "900 K": [1.8, 1.8, 1.8, 2.2]}, "seebeck_mass_in_electron_masses": {"300 K": [1.3, 1.3, 1.4, 1.8], "600 K": [1.6, 1.6, 1.6, 1.8], "900 K": [1.8, 1.8, 1.8, 1.8]}, "highest_power_factor_over_relaxation_time_1e10_W_per_m_K2_s": {"300 K": 4.0, "600 K": 2.4, "900 K": 0.56}, "doping_at_that_power_factor_per_cm3": {"300 K": 9e+20, "600 K": 1e+21, "900 K": 1e+21}, "seebeck_coefficient_at_that_power_factor_microvolt_per_K": {"300 K": -42, "600 K": -32, "900 K": -15}, "overlap_of_these_bands_eV": 0.17}, "structure": {"origin_choice": 2, "cell": {"a": 10.145}, "sites": [["Lu", "16c", 0, 0, 0], ["Ta", "16d", 0.5, 0.5, 0.5], ["O", "8a", 0.125, 0.125, 0.125], ["O", "48f", 0.4015, 0.125, 0.125]], "relaxed_in": "r²SCAN", "starting_structure": "a guess, made by putting other elements into another crystal's structure, and relaxing or resizing it with learned potentials"}, "ground_state": {"method": "r²SCAN", "program": "dft", "energy_above_hull_meV_per_atom": 126, "magnetic_order": "none"}, "notes_on_the_results": {"notes": ["The undoped crystal's own electrons and holes change the coefficient by 10 μV/K or more up to 10²¹ per cm³ at 300 K, up to 10²¹ at 600 K and up to 10²¹ at 900 K, and the second set's often at heavier doping and lower temperature too. Those values, of which some even have their sign reversed, hang on the overlap, and on giving electrons and holes the same relaxation time. r²SCAN can close a real gap. HSE06 gives these bands no gap.", "The bands have an overlap of 0.17 eV, against an overlap of 0.21 eV without spin–orbit coupling. A narrow gap or an overlap can change much with the method, and these results with it.", "Within 0.3 eV of their bottom, the conduction bands have minima at Γ (one valley).", "If the real crystal has a gap, even HSE06 may leave it too narrow or closed, since the structure was relaxed without one, which can move the bonds that set it.", "The undoped values hang on the overlap, and the coefficient above all on the assumption that electrons and holes have the same relaxation time.", "The highest power factor is sought among the dopings of 10¹⁷ to 10²¹ per cm³ that give the coefficient the carriers' own sign, and leave the Fermi level within 0.5 eV of the overlap. At 600 and 900 K it is still rising at one of those limits. At 300, 600 and 900 K its coefficient is under 100 μV/K in size, so the carriers' own conduction of heat would leave a poor thermoelectric.", "The remaining notes are on the crystal's structure and ground state.", "The ground state's bands, in r²SCAN, touch or overlap only slightly, and that functional can close a real gap."]}, "run_times": {"this_property": ["r²SCAN+SOC single point with band energies, 4 runs (22 atoms, 6×6×6 k-mesh): from 33 s (bands at 16 k-points) to 2.4 min (bands at 79 k-points) on 16 vCPUs (Intel Xeon), summing to 4.7 min.", "BoltzTraP2, band interpolation and Boltzmann transport (22 atoms, 11 bands, 169 irreducible k-points): 9 s on 4 vCPUs (AMD EPYC).", "BoltzTraP2, band interpolation and search for valleys (22 atoms, 11 bands, 169 irreducible k-points): 6 s on 4 vCPUs (AMD EPYC).", "Together these used 76 vCPU-minutes."]}}